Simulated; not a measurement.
{"formula": "LiBr·H2O", "space_group": "Cmcm", "property": "Bader charges", "method": {"name": "r²SCAN, with Bader's analysis of the density", "program": "our DFT code", "known_error": "In our tests on over 100 crystals, our DFT code's and VASP's mean charges of an element differed by 0.01 e in the median, and by about 0.3 e at most, in perchlorates, where our DFT code's match a calculation with all the electrons."}, "notes": ["A Bader charge is not an oxidation state: in a salt it's usually smaller, and in an alloy it also counts how the atoms share the space.", "Our own script averages the atoms' charges, and gives any maximum of the density on a bond between two like atoms of a non-metal or metalloid to those atoms.", "The remaining notes are on the crystal's structure and ground state.", "The gap in r²SCAN is typically 20 to 30% too narrow, by our tests."], "values": {"mean_charges_e": {"Li": 0.91, "O": -1.3, "H": 0.6, "Br": -0.83}, "mean_basin_volumes_Å3": {"Li": 3.6, "O": 17.6, "H": 2.3, "Br": 37.6}}, "structure": {"cell": {"a": 8.062, "b": 7.97, "c": 7.898}, "sites": [["Li", "4a", 0, 0, 0], ["Li", "4c", 0, 0.3068, 0.25], ["O", "8f", 0, 0.2573, -0.0013], ["H", "16h", 0.0946, 0.3056, 0.5614], ["Br", "8g", 0.2432, 0.0258, 0.25]], "relaxed_in": "r²SCAN", "starting_structure": "a measured one from the Crystallography Open Database"}, "ground_state": {"method": "r²SCAN", "program": "our DFT code", "energy_above_hull_meV_per_atom": 0, "magnetic_order": "none"}, "run_times": {"this_property": ["Our DFT code, r²SCAN single point with Bader charges (20 atoms, 150 k-points): 17 s on 4 vCPUs (AMD EPYC)."]}}